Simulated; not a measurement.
{"formula": "La4GeSeS2", "space_group": "P2/m", "property": "optical response and colour of a metal", "method": {"name": "r²SCAN+rVV10", "program": "dft", "known_error": "In our tests on 21 metals, its reflectance near 633 nm missed the measured one by 4 percentage points in the median, but by 19 to 28 in copper, TiN and AuAl₂, and in an earlier test by 38 in VN."}, "notes": ["The spectrum is that of independent particles, without local fields or spin–orbit coupling. The free electrons' damping isn't calculated, but taken as 0.1 eV. The transitions between bands are smeared by 0.1 eV, and their lifetimes, which would smooth peaks and dips, are left out.", "A reflectance is a flat surface's at normal incidence, and the colour is that of its mirror reflection in daylight. They and ε are means over polarisations. The film is free-standing and has that mean ε, and the sunlight is AM1.5G. The sphere is far smaller than the wavelength, and a value for a range is a mean over photon energy.", "r²SCAN+rVV10 misplaces the f levels of La, so the transitions from or to them are unreliable.", "The lowest plasmon is taken as the first energy at which ε₁ rises through zero with an ε₂ under 2, or under 5 if that zero is sharp. The strongest peak of energy loss can lie far higher. Over 8 eV ε₁ often grazes zero, so the plasmon can be many eV wide, and another zero could have counted. Its energy hasn't been tested against measurement."], "values": {"unscreened_plasma_energy_of_free_electrons_eV": 3.69, "least_unscreened_plasma_energy_over_polarisations_eV": 3.55, "polarisation_of_plasmon_and_onset": "none, as they are those of the mean ε", "lowest_plasmon_eV": 11.92, "interband_onset_eV": null, "reflectance_percent": {"450 nm": 25, "550 nm": 26, "633 nm": 30, "650 nm": 31}, "permittivity_at_633_nm": {"ε1": 2.5, "ε2": 6.7}, "interband_ε2": {"0.5 eV": 12, "0.75 eV": 6.2, "1 eV": 3.6, "1.25 eV": 3.7, "1.5 eV": 5.6, "2 eV": 6.4, "3 eV": 5.4, "5 eV": 6.0}, "colour_CIELAB": {"L*": 59, "a*": 3, "b*": 3, "C*": 4}, "sunlight_absorbed_by_an_opaque_piece_percent": 61, "daylight_through_a_10_nm_film_percent": 56, "width_of_hyperbolic_range_eV": 0.0, "absorption_of_a_small_sphere_in_water_um2_per_um3": {"400 to 700 nm": 19, "700 to 1350 nm": 16}, "mean_interband_ε2_from_800_to_2500_nm": 5.5}, "structure": {"cell": {"a": 7.345, "b": 4.276, "c": 7.407, "beta": 109.57}, "sites": [["La", "2m", 0.2566, 0, 0.758], ["La", "2n", 0.2535, 0.5, 0.247], ["Ge", "1a", 0, 0, 0], ["Se", "1f", 0, 0.5, 0.5], ["S", "1e", 0.5, 0.5, 0], ["S", "1g", 0.5, 0, 0.5]], "relaxed_in": "r²SCAN+rVV10", "starting_structure": "a calculated one from the Alexandria database"}, "ground_state": {"method": "r²SCAN+rVV10", "program": "dft", "energy_above_hull_meV_per_atom": 15, "magnetic_order": "none"}, "notes_on_the_results": {"notes": ["The free electrons' plasma energy is 3.69 eV (3.9 nearly perpendicular to the bc plane, 3.6 at 3° from c and 3.6 along b). The mean ε₁ first rises through zero at 1.30 eV, but with an ε₂ of 4.6 that is too damped to count as a plasmon. With such a loss a zero counts only if its width is under a fifth of its energy, and this one's width is 0.45 eV. The lowest zero that is sharp, or has little loss, is the plasmon at 11.92 eV.", "Up to 8 eV, the mean ε₂ of the transitions between bands has local peaks of 6.8 at 1.8 eV and 8.8 at 5.6 eV. It is already over 1 at 0.3 eV, the lowest energy that is looked at, so no onset is given. A clear window, in which it stays under 1 just above the plasmon, is looked for only where the plasmon lies under 5 eV.", "Between 0.5 and 5 eV, a small sphere of it in water absorbs with its most prominent peak at 1.14 eV, where its cross-section for each volume is 28 μm² per μm³ and ε is −3.0 + 3.2i for the polarisation that absorbs most. The sphere's plasmon needs ε₁ near −3.5 and a small ε₂.", "From 1.25 eV to 1.34 eV, ε₁ is negative for one polarisation and positive for another. But to count as hyperbolic it has to be larger in size than ε₂ in both, and no such range is 0.05 eV wide. Within that stretch it comes nearest at 1.28 eV, where ε is −1.3 + 5.1i along b and 0.96 + 3.9i at 49° from a."]}, "run_times": {"this_property": ["r²SCAN+rVV10 single point with independent-particle optics (8 atoms, 250 k-points, 153 bands, k·p interpolation between the k-points): 40 s on 16 vCPUs (AMD EPYC)."]}}